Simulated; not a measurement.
{"fragment": "SiCl4", "formula": "SiCl4", "covered_by": "CO*, 10 in the cell, or 8.1 a nm²", "face": "tetragonal MoSi₂(112)", "about": "Part of a network of reactions for the thermal atomic layer deposition of MoSi2 on itself. The slab was cut from the crystal at rev-vdW-DF2's lattice (a = 3.215, c = 7.867 Å), and is 8.3 Å thick, with its lowest 57% of atoms held and Si outermost. In rev-vdW-DF2 it had the lowest surface energy of 19 endings of 9 low-index faces that aren't polar, each in its smallest cell, at chemical potentials midway between those of the film's equilibria with its two neighbouring solids. In rev-vdW-DF2's tests of this slab with Cl, CO and an adatom, a finer k-mesh than the energies' moved an energy of adsorption by up to 0.02 eV (1.8%), a wider cell (where the site was the same) by 0.03 eV (2.3%), and more held layers by 0.09 eV (7.4%), where the percentages are of those energies' mean size. Its outer atoms shift off their symmetric places, in patterns that lie within 0.02 eV a cell of one another. The film is taken to be this form of the crystal, though it may grow in another, or be amorphous.", "method": "Plane-wave PAW DFT in our DFT code. rev-vdW-DF2 made the structures and vibrations, from starts that learned potentials proposed, and r²SCAN+rVV10, optB88-vdW and RPBE are single points on those structures. optB88-vdW is close kin to rev-vdW-DF2, so their agreement shows little. RPBE has no dispersion, so it binds large fragments too weakly, to the slab and to each other. A star marks what is adsorbed. Energies are electronic, with no zero-point energy unless they say so. PET-MAD ran with D3 dispersion. The slab is Mo24Si60, with its lowest 48 atoms held, in a cell of 1.24 nm² by 27.5 Å, with a dipole correction. Its k-mesh is 2×2 shifted for structures and 3×3 for energies, which are extrapolated from a Gaussian smearing of 0.2 eV. Each energy had a search for lower electronic states. rev-vdW-DF2's also tested for a magnet, and the other methods have spin only where it found one. In a bond or a structure the slab's atoms are marked (s) and the layer's (l), and z is from the slab's highest atom under the layer alone. Atoms count as bonded within 1.22 times the sum of their covalent radii plus 0.1 Å, and hollows of different stacking aren't told apart. Wavenumbers are with the slab held still, so by the reduced mass the stretch of a bond to one of its atoms is too low, by up to about half where that atom is much the lighter. The layer is held still too, so the stretch of a heavy atom's bond to one of its light atoms can be several times too low. The layer's copies are spectators, and whatever the equation names is added to them. Every structure has that same count, which stay whole on the slab but are arranged anew, and its energy is taken against the layer alone, as its own search arranged it, which needn't be the lowest way. What is added can squeeze the spectators into the rest of a small cell, which can cost more than on a wide face at this coverage. Only a metal atom that is added, bare or in a complex, may bond to spectators, and not if one of its ligands is their like. Any other bond to one counts as another species, and so as another step. Whether such a layer would form, or last at a process's temperature, isn't tested here.", "the_layer_alone_in_rev-vdW-DF2": {"copies_by_their_bonds": {"C to 1 Si": 3, "C to 1 Mo": 3, "C to 2 Si": 2, "C to 2 Si; O to 1 Si": 1, "C to 1 Mo and 1 Si": 1}, "it_rebuilds_the_face": "It moves atoms of the slab by up to about 1.6 Å."}, "known_errors": ["Against 9 binding energies of H, O and small molecules on Ru, Rh and Ir, derived from measurements, the mean absolute error was 0.33 eV (29% of the mean size) in rev-vdW-DF2, 0.49 (43%) in r²SCAN+rVV10, 0.33 (29%) in optB88-vdW and 0.29 (25%) in RPBE. In rev-vdW-DF2, all of them were too strong. RPBE's error is mostly that of NH₃ and two alkanes, which it binds too weakly or not at all. In rev-vdW-DF2, 7 differences between them of over 0.2 eV (0.61 on average) were 25% off, and 100% had the right sign. So rev-vdW-DF2 missed our pass mark (0.2 eV and 25%, with differences under 50% off and 85% right in sign). Trends between faces are barely tested. No measured case had a halogen, a precursor or a large ligand, or was on Mo or a compound.", "That check is of clean faces. Among spectators only two values were checked, water's binding among O on Ru and CO's barrier to burning among O on Rh (with 0.44 of a layer, against the measured 0.5), and the mean absolute error was 0.18 eV (20% of the mean size) in rev-vdW-DF2, 0.33 (37%) in r²SCAN+rVV10, 0.18 (21%) in optB88-vdW and 0.27 (30%) in RPBE. These are too few for a pass.", "A lower arrangement may exist. A fragment that is no step's reactant has seldom had such a start.", "Of 161 random states and tops on covered faces, a search twice as long from another seed found one lower by over 0.1 eV for 29 (18%), by 1.12 eV at most, and only a higher one for 25. It found one for 1 of the 2 that had none.", "In 14 random cases with no spin in the narrower cells, VASP's r²SCAN+rVV10 gave the saddles' heights over their two ends within 0.008 eV of this program's on average (1.0% of their mean size), and 0.04 eV at worst."], "search": "The learned potential PET-MAD relaxed 112 starts, and then 64 changes to the lowest. The starts brought the free molecule down onto the layer or into a hole in it, or took its poses from the clean face, so a lower form may lie behind a barrier. Some were set aside, as one of the slab's atoms left its site (21 starts); a spectator rose out of contact with the slab (12 starts); two spectators came within bonding distance (4 starts). Another learned potential relaxed the lowest again. DFT relaxed 3 of the proposed structures.", "reaction": "SiCl4(g) → SiCl4*", "its_energy_eV": {"covered": {"rev-vdW-DF2": -0.49, "r²SCAN+rVV10": -0.54, "optB88-vdW": -0.66, "RPBE": 0.31, "range": "0.97 eV, 194% of their mean size (0.17 eV without RPBE)", "signs": "differ, but only by RPBE's"}, "clean": {"rev-vdW-DF2": -0.41, "r²SCAN+rVV10": -0.42, "optB88-vdW": -0.52, "RPBE": 0.23}}, "rise_from_the_clean_face_eV": {"rev-vdW-DF2": -0.08, "r²SCAN+rVV10": -0.11, "optB88-vdW": -0.15, "RPBE": 0.08, "range": "0.23 eV, 219% of their mean size (0.07 eV without RPBE)", "signs": "differ, but only by RPBE's"}, "in_rev-vdW-DF2": {"bonded": "it lies clear of the slab", "bonded_on_the_clean_face": "no bond to the slab", "bonds_to_the_slab_Å": "none, and the nearest contact is 3.61 Å", "own_bonds_Å": {"Cl1–Si2": 2.05, "Si2–Cl3": 2.04, "Si2–Cl4": 2.04, "Si2–Cl5": 2.04}, "bader_charge_e": 0.02, "bader_charges_e": {"Cl1": -0.71, "Si2": 2.87, "Cl3": -0.71, "Cl4": -0.71, "Cl5": -0.71}, "work_function_eV": {"the_layer_alone": 5.34, "with_it": 5.25}, "wavenumbers_cm-1": "20 21 31 39 46 52 141 143 204 207 209 394 572 587 588", "to_the_nearest_spectators_Å": ["Cl4–O(l) 3.29", "Si2–O(l) 3.32", "Cl1–O(l) 3.43"], "structure_Å": "Cl1 0.00 0.00 2.61; Si2 0.97 -1.16 3.99; Cl3 -0.03 -2.93 4.23; Cl4 2.89 -1.49 3.40; Cl5 0.98 -0.17 5.77; O(l) 4.84 -1.70 0.76; O(l) 0.99 -2.86 1.14; O(l) -3.11 0.87 1.44"}, "doubts": ["Some of these results are doubtful; see the notes after them."], "notes_on_the_results": {"doubts": ["SiCl4*, with the layer, moves an atom of the slab by about 1.7 Å, so it doesn't simply lie on the face as that was cut.", "In rev-vdW-DF2 1 of 3 starts of SiCl4* didn't stay as they were. The lowest of those bonded to a spectator, or changed or pushed off one, 0.48 eV below the given state, which may be short-lived."]}, "run_times": ["a search for a fragment's layers with the learned potential PET-MAD (128 atoms): 5,764 s on 16 vCPUs (AMD EPYC).", "anneals by molecular dynamics, and relaxations with a learned potential, and not DFT (104 atoms): 109 s on one shared H100.", "relaxations with a learned potential, and not DFT, 2 runs (104 to 109 atoms): 1 to 2 s each on one shared H100.", "rev-vdW-DF2 relaxation of a slab in our DFT code, 8 runs (104 to 109 atoms): 157 to 673 s each on 16 vCPUs (AMD EPYC, Intel Xeon).", "rev-vdW-DF2 single point on a slab in our DFT code, with a search for lower electronic states, 6 runs (104 to 109 atoms): 25 to 330 s each on 16 vCPUs (AMD EPYC, Intel Xeon).", "a search for a fragment's poses with the learned potential PET-MAD (89 atoms): 481 s on 16 vCPUs (AMD EPYC).", "a search for a fragment's poses among spectators with the learned potential PET-MAD (109 atoms): 1,001 s on 16 vCPUs (AMD EPYC).", "r²SCAN+rVV10 single point on a slab in our DFT code, with a search for lower electronic states, 3 runs (104 to 109 atoms): 122 to 365 s each on 16 vCPUs (AMD EPYC, Intel Xeon).", "optB88-vdW single point on a slab in our DFT code, with a search for lower electronic states, 3 runs (104 to 109 atoms): 53 to 80 s each on 16 vCPUs (AMD EPYC, Intel Xeon).", "RPBE single point on a slab in our DFT code, with a search for lower electronic states, 3 runs (104 to 109 atoms): 60 to 73 s each on 16 vCPUs (Intel Xeon).", "rev-vdW-DF2 force constants of an adsorbate by finite differences in our DFT code (109 atoms): 789 s on 16 vCPUs (Intel Xeon)."]}